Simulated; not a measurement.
{"formula": "MnZrSe3", "space_group": "P2_1/m", "property": "magnetic ground state among collinear orders", "method": {"name": "r²SCAN+rVV10", "program": "dft", "known_error": "On insulators without a U in our tests, it told rightly whether a magnet has a net moment or is an antiferromagnet in 124 of 135, missed measured ordered moments by 0.4 μB on average, and gave an order to 9 of 22 that really have none. Its competing phases and elements may have used any of our builds. Put on one zero, their energies agreed within 0.13 meV per atom in nine of ten, but about one magnetic run in fifty ended in another state."}, "notes": ["The moments are spins alone, and a site's is that within a sphere whose radius is about 0.4 of its atom's shortest bond.", "Without a U, the gap in r²SCAN+rVV10 of a compound with moments on an open d shell can be several times too narrow."], "caution": "Some of these results are doubtful; see the notes after them.", "structure": {"cell": {"a": 6.672, "b": 3.812, "c": 9.355, "beta": 101.24}, "sites": [["Mn", "2e", 0.2052, 0.25, 0.4767], ["Zr", "2e", 0.358, 0.25, 0.8348], ["Se", "2e", -0.0184, 0.25, 0.6782], ["Se", "2e", 0.5347, 0.25, 0.3462], ["Se", "2e", 0.7429, 0.25, -0.007]], "relaxed_in": "r²SCAN+rVV10", "starting_structure": "a calculated one from the Alexandria database"}, "values": {"magnetic_order": "antiferromagnetic", "kind_of_order_is_decided_in_this_method": true, "net_moment_μB_per_formula_unit": 0.0, "site_moments_μB": {"Mn": [4.25, -4.25]}, "list_of_orders": [{"order": "spins opposed in half of the Mn–Mn pairs at 3.61 Å, half at 4.17 Å and half at 9.00 Å", "energy_meV_per_magnetic_atom": -31}, {"order": "spins opposed in all of the Mn–Mn pairs at 3.61 Å, none at 4.17 Å and none at 9.00 Å", "energy_meV_per_magnetic_atom": -31}, {"order": "the ground state's order (spins opposed in all of the Mn–Mn pairs at 3.61 Å, all at 4.17 Å and all at 9.00 Å)", "energy_meV_per_magnetic_atom": -30}, {"order": "spins opposed in all of the Mn–Mn pairs at 3.61 Å, none at 4.17 Å and all at 9.00 Å", "energy_meV_per_magnetic_atom": -30}, {"order": "parallel spins", "energy_meV_per_magnetic_atom": 0}]}, "ground_state": {"method": "r²SCAN+rVV10", "program": "dft", "energy_above_hull_meV_per_atom": 39}, "notes_on_the_results": {"notes": ["By their coarse meshes of k-points, the list's energies can be several meV off.", "The crystal's relaxation moved far from the starting structure.", "Spins are opposed in all of the Mn–Mn pairs at 3.43 Å and in none at 3.81 Å. The spins form alternating (1 0 −1) layers, 2.7 to 3.2 Å apart.", "This is the lowest state found from 16 collinear starts. The list's distances and energies, per Mn, are from rougher runs with fewer k-points, on the structure relaxed from parallel spins. With the two compared states relaxed and with the full k-points, this state lies 42 meV per Mn below parallel spins. The order that is lowest in the list ends 2.5 meV per Mn above this one. The list leaves out further states, from −30 up.", "By our own fit to the orders' energies, the couplings compete. So a non-collinear order, which this search leaves out, may be lower."]}}